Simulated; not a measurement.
{"material": "amorphous SiO₂/largely crystalline HfO₂ with an oxide layer of 75% Ge and 25% Pa", "family": "dipole layers between amorphous silica and largely crystalline hafnia", "design": {"dopant": "Pa", "codopant": "Ge", "share": 75}, "added_cations_1e14_per_cm2": {"Ge": 5.44, "Pa": 1.81}, "method": "Learned potentials made this structure. NEP89 quenched the two films, and PET-MAD relaxed them, and then, with every mass set to 25 u, melted the middle of the stack at 5000 K, held it at 3200 K for 4.5 ps, cooled it to 1400 K in 9 ps and then to 100 K, and relaxed it. r²SCAN at 500 eV (PAW, Γ point, dipole correction) then relaxed it for up to 12 steps, towards 0.12 eV/Å. Atoms tagged 0 stayed where the potentials put them, and those tagged 2 moved as one body. The undoped stacks' and crystalline oxides' values were calculated beforehand in the DFT code, with the same PAW files. A threshold shift is the vacuum step of a blank, which is the same stack with a layer of HfO₂, less this stack's.", "check_against_measurements": "This method missed its check: for six elements, differences between mean shifts were 0.32 V off, where 0.25 was allowed and predicting no change gives 0.44. That supports a large change's direction, and not its size. The other quantities are unchecked. No measured shift was compared for Ge. No measured shift was compared for Pa.", "limits": "There is no silicon channel, gate metal or fixed charge, and the layer was put at the interface by hand. The potentials have no explicit long-range electrostatics. PET-MAD's energies favour large dipoles more than r²SCAN's do, so it probably exaggerates differences between layers. The slab's free faces can set its gap. The melt's height is fixed by an assumed volume for each oxide, which the added thickness mostly repeats.", "note": "This is one small glass. Its step scatters from glass to glass by 0.6 to 1.2 V, depending on the layer, so only the mean of many is a prediction. A state's shares are as the DFT code divides it among the atoms, and another division would give other shares.", "zero_of_the_shifts": "The blank only adds HfO₂ to HfO₂, which should shift nothing, yet its vacuum step lies 0.26 ± 0.05 V from that of the stack with no layer, for an unknown cause. So the zero of these shifts is unsure by about that much, and those from the blank were mostly more negative than the measured ones. This layer's mean shift is negative from the blank and positive from the stack with no layer, so the calculation doesn't show which way it moves a threshold.", "threshold_shift_of_all_cells_V": {"mean": -0.126, "standard_error": 0.066, "cells": 125, "mean_from_the_stack_with_no_layer": 0.135}, "r2SCAN": {"vacuum_step_hafnia_less_silica_eV": -0.218, "slab_gap_eV": 2.627, "highest_filled_state_shares": {"Si": 0.0, "O": 0.94, "Hf": 0.04, "Ge": 0.0, "Pa": 0.02}, "lowest_empty_state_shares": {"Si": 0.0, "O": 0.1, "Hf": 0.0, "Ge": 0.0, "Pa": 0.89}, "threshold_shift_V": -0.179, "largest_force_left_eV_per_angstrom": 0.102, "dopants": {"Ge": {"effective_coordination_number": 4.1, "oxygen_bond_angstrom": 1.769, "share_of_its_oxygens_on_Si": 0.24, "share_of_its_oxygens_on_Hf": 0.62}, "Pa": {"effective_coordination_number": 4.94, "oxygen_bond_angstrom": 2.154, "share_of_its_oxygens_on_Si": 0.36, "share_of_its_oxygens_on_Hf": 0.55}}, "Si_O_Si_bridges": 41, "oxygens_on_one_Si": 14, "O_O_bonds": 0}, "structure_from_the_learned_potentials": {"cell_angstrom": [10.5, 10.5, 30.0], "elements": "Si O O Si Si Si Si O O Si Si O Si O O O O O O Si O O Si O O O O Si O Si O Si O O O O O O Si O O O Si O Si O Si Si O Si O Si Si O O Si O O O O O O O Si O Si O O O O O O O O O O Hf O O O O O O Hf Hf O Hf Hf Hf Hf O Hf O O Hf Hf Hf O O O O O O Hf Hf O O O O O O O Hf O O Hf O O O O O Hf O Hf O O O O O O O Hf O Hf O Hf Hf O O O Hf O Hf Hf O Ge O Ge Ge Pa O O O O O Ge O Ge O Ge O O O O O O O Pa O", "tags": "1110011111001010100011011001101010001010101110000111001010011011011101011112112112111111121112112111212211211121221112212111221212211211211122111111111111111111111111111", "positions_angstrom": [[2.434, 10.115, 16.433], [3.416, 4.763, 10.431], [3.686, 7.248, 10.238], [3.596, 3.694, 6.465], [5.059, 10.08, 8.284], [10.395, 5.165, 13.272], [0.363, 8.646, 18.034], [3.618, 9.715, 15.417], [1.596, 0.776, 15.723], [0.378, 8.321, 13.567], [6.963, 6.134, 8.052], [6.933, 4.547, 8.342], [10.496, 9.243, 10.598], [4.485, 0.013, 5.074], [5.498, 5.911, 11.731], [4.47, 0.942, 7.588], [1.962, 8.582, 13.66], [0.477, 1.61, 7.732], [4.698, 9.013, 7.137], [1.615, 8.083, 6.923], [8.852, 4.891, 13.777], [10.12, 5.854, 9.214], [4.222, 6.594, 6.417], [10.247, 9.171, 12.237], [8.651, 3.821, 10.211], [10.227, 4.294, 7.074], [6.672, 10.283, 8.451], [3.243, 8.764, 10.504], [1.032, 4.213, 13.914], [5.058, 1.201, 6.071], [10.474, 4.942, 11.662], [3.952, 9.093, 5.673], [10.267, 0.04, 9.64], [4.401, 7.62, 5.137], [2.312, 8.982, 5.714], [0.42, 6.954, 6.851], [0.203, 6.735, 13.485], [8.428, 6.353, 7.349], [3.063, 3.644, 9.354], [5.656, 6.439, 7.16], [1.608, 8.873, 10.494], [4.059, 3.789, 8.012], [4.977, 2.137, 10.987], [3.59, 2.273, 10.122], [7.411, 3.34, 9.305], [4.502, 2.638, 5.62], [7.608, 0.792, 7.552], [0.862, 3.185, 7.549], [8.03, 2.126, 8.424], [7.746, 7.718, 10.471], [1.614, 3.485, 20.23], [9.402, 5.215, 10.518], [9.959, 5.845, 7.59], [2.048, 3.235, 6.448], [9.198, 8.359, 10.109], [10.395, 0.1, 7.985], [6.86, 7.281, 9.2], [1.39, 3.783, 8.975], [3.802, 5.15, 5.816], [4.023, 9.716, 9.456], [4.019, 9.183, 11.89], [8.996, 0.065, 7.123], [7.922, 7.524, 13.186], [3.944, 6.019, 11.275], [0.916, 9.347, 7.724], [5.548, 9.742, 11.962], [6.163, 2.93, 10.235], [6.789, 8.812, 11.305], [6.688, 1.162, 6.236], [2.988, 6.2, 12.57], [2.917, 7.122, 7.332], [8.202, 6.229, 11.063], [3.221, 0.094, 20.647], [3.706, 7.186, 18.79], [5.168, 9.232, 19.426], [6.786, 0.351, 24.926], [8.182, 9.445, 13.67], [1.025, 8.779, 19.538], [8.716, 6.128, 23.286], [6.777, 5.835, 19.586], [9.558, 2.834, 20.011], [9.98, 4.087, 22.544], [6.451, 2.531, 20.198], [6.756, 10.254, 20.181], [8.656, 6.6, 19.184], [7.346, 5.782, 15.766], [3.214, 5.858, 17.168], [5.227, 7.042, 20.251], [0.244, 2.486, 21.619], [5.314, 5.928, 23.795], [6.853, 8.351, 20.848], [5.578, 2.512, 22.038], [2.942, 3.981, 16.311], [3.626, 9.519, 23.754], [5.982, 4.005, 18.935], [10.383, 6.008, 22.012], [7.653, 7.706, 22.58], [4.539, 2.023, 15.273], [8.164, 0.394, 15.244], [10.0, 7.324, 17.9], [6.698, 4.929, 24.769], [1.617, 8.771, 16.979], [0.418, 7.628, 23.05], [5.546, 9.97, 23.735], [3.11, 8.987, 19.39], [7.534, 0.464, 18.453], [7.46, 2.794, 22.836], [6.062, 6.327, 22.032], [4.434, 4.943, 20.102], [3.563, 7.864, 21.319], [2.038, 2.591, 22.67], [10.117, 5.504, 20.08], [2.79, 0.662, 22.498], [6.112, 7.998, 23.906], [9.825, 9.894, 17.692], [7.845, 9.76, 16.889], [1.21, 2.371, 17.992], [6.432, 0.383, 22.118], [4.672, 4.214, 22.772], [7.391, 7.824, 17.849], [3.56, 6.659, 24.298], [3.041, 4.273, 21.468], [8.536, 4.837, 18.121], [9.598, 1.139, 18.95], [8.595, 9.385, 23.197], [9.939, 0.919, 22.641], [9.191, 2.378, 17.442], [8.951, 2.515, 24.875], [2.952, 0.08, 17.97], [1.887, 5.754, 22.263], [4.506, 1.405, 23.322], [8.5, 3.878, 16.285], [9.872, 8.954, 14.659], [8.228, 1.043, 23.756], [8.834, 10.296, 20.447], [10.19, 9.461, 21.847], [8.352, 4.17, 23.971], [2.608, 6.562, 15.45], [0.829, 0.915, 20.284], [4.432, 2.34, 18.227], [2.51, 7.786, 23.053], [1.505, 9.718, 22.802], [2.668, 1.743, 19.317], [0.164, 4.154, 18.596], [9.625, 2.61, 14.865], [5.239, 9.04, 15.208], [4.845, 7.664, 13.998], [5.37, 1.752, 16.832], [6.331, 6.743, 16.85], [6.807, 5.905, 13.493], [5.855, 0.052, 16.566], [5.971, 9.964, 13.531], [9.241, 7.607, 21.085], [6.61, 3.012, 17.098], [5.283, 5.405, 17.46], [8.39, 1.734, 14.07], [5.184, 4.744, 14.28], [3.101, 7.247, 13.958], [7.037, 8.62, 15.35], [5.282, 3.031, 14.078], [8.427, 0.748, 12.676], [1.717, 5.348, 18.281], [3.878, 2.434, 20.877], [7.069, 2.903, 14.292], [4.709, 2.69, 12.488], [4.964, 7.78, 16.54], [5.55, 0.633, 11.145], [1.322, 2.975, 15.656], [10.446, 4.467, 16.492]]}, "structure_after_r2SCAN": {"cell_angstrom": [10.5, 10.5, 30.0], "elements": "Si O O Si Si Si Si O O Si Si O Si O O O O O O Si O O Si O O O O Si O Si O Si O O O O O O Si O O O Si O Si O Si Si O Si O Si Si O O Si O O O O O O O Si O Si O O O O O O O O O O Hf O O O O O O Hf Hf O Hf Hf Hf Hf O Hf O O Hf Hf Hf O O O O O O Hf Hf O O O O O O O Hf O O Hf O O O O O Hf O Hf O O O O O O O Hf O Hf O Hf Hf O O O Hf O Hf Hf O Ge O Ge Ge Pa O O O O O Ge O Ge O Ge O O O O O O O Pa O", "tags": "1110011111001010100011011001101010001010101110000111001010011011011101011112112112111111121112112111212211211121221112212111221212211211211122111111111111111111111111111", "positions_angstrom": [[2.67, 10.509, 16.539], [3.453, 4.801, 10.425], [3.702, 7.279, 10.219], [3.596, 3.694, 6.465], [5.059, 10.08, 8.284], [10.463, 5.337, 13.299], [0.507, 9.172, 18.095], [3.839, 10.071, 15.488], [1.871, 1.208, 15.828], [0.476, 8.495, 13.525], [6.963, 6.134, 8.052], [6.933, 4.547, 8.342], [10.526, 9.292, 10.6], [4.485, 0.013, 5.074], [5.549, 6.004, 11.716], [4.47, 0.942, 7.588], [2.069, 8.736, 13.606], [0.477, 1.61, 7.732], [4.698, 9.013, 7.137], [1.615, 8.083, 6.923], [8.936, 5.151, 13.891], [10.108, 5.871, 9.224], [4.222, 6.594, 6.417], [10.319, 9.34, 12.226], [8.644, 3.873, 10.222], [10.227, 4.294, 7.074], [6.672, 10.283, 8.451], [3.26, 8.79, 10.5], [1.124, 4.458, 13.983], [5.058, 1.201, 6.071], [10.462, 4.961, 11.708], [3.952, 9.093, 5.673], [10.273, 0.071, 9.63], [4.401, 7.62, 5.137], [2.312, 8.982, 5.714], [0.42, 6.954, 6.851], [0.287, 6.919, 13.338], [8.428, 6.353, 7.349], [3.073, 3.663, 9.369], [5.656, 6.439, 7.16], [1.627, 8.89, 10.475], [4.059, 3.789, 8.012], [5.004, 2.172, 11.022], [3.608, 2.315, 10.173], [7.421, 3.351, 9.309], [4.502, 2.638, 5.62], [7.608, 0.792, 7.552], [0.862, 3.185, 7.549], [8.03, 2.126, 8.424], [7.772, 7.756, 10.487], [1.792, 3.989, 20.372], [9.411, 5.254, 10.552], [9.959, 5.845, 7.59], [2.048, 3.235, 6.448], [9.232, 8.387, 10.141], [10.395, 0.1, 7.985], [6.912, 7.247, 9.224], [1.39, 3.783, 8.975], [3.802, 5.15, 5.816], [4.011, 9.744, 9.441], [4.058, 9.214, 11.868], [8.996, 0.065, 7.123], [7.849, 7.78, 13.276], [3.993, 6.066, 11.262], [0.916, 9.347, 7.724], [5.587, 9.778, 11.926], [6.182, 2.977, 10.267], [6.771, 8.842, 11.228], [6.688, 1.162, 6.236], [3.035, 6.254, 12.567], [2.917, 7.122, 7.332], [8.254, 6.301, 11.167], [3.384, 0.57, 20.814], [3.937, 7.686, 18.905], [5.364, 9.743, 19.626], [6.963, 0.866, 25.097], [8.28, 9.664, 13.868], [1.23, 9.302, 19.566], [8.893, 6.643, 23.456], [6.957, 6.231, 19.758], [9.744, 3.326, 20.16], [10.157, 4.602, 22.715], [6.592, 2.962, 20.373], [6.948, 10.778, 20.372], [8.805, 7.099, 19.353], [7.368, 6.124, 15.803], [3.331, 6.334, 17.27], [5.44, 7.538, 20.398], [0.404, 2.997, 21.778], [5.491, 6.443, 23.966], [7.106, 8.815, 20.942], [5.746, 3.022, 22.221], [3.066, 4.42, 16.511], [3.804, 10.034, 23.924], [6.047, 4.458, 19.15], [10.558, 6.522, 22.18], [7.83, 8.221, 22.75], [4.629, 2.412, 15.463], [8.376, 0.626, 15.423], [10.07, 7.889, 18.047], [6.875, 5.444, 24.94], [1.741, 9.214, 16.995], [0.595, 8.144, 23.22], [5.723, 10.485, 23.906], [3.303, 9.454, 19.574], [7.755, 0.939, 18.673], [7.637, 3.309, 23.007], [6.242, 6.854, 22.198], [4.58, 5.417, 20.301], [3.752, 8.347, 21.475], [2.215, 3.106, 22.841], [10.252, 5.996, 20.24], [2.967, 1.178, 22.669], [6.289, 8.513, 24.076], [9.965, 10.415, 17.787], [7.809, 10.196, 17.112], [1.355, 2.817, 18.134], [6.609, 0.898, 22.289], [4.849, 4.73, 22.943], [7.395, 8.199, 17.967], [3.737, 7.174, 24.468], [3.187, 4.755, 21.683], [8.801, 5.426, 18.169], [9.781, 1.609, 19.09], [8.772, 9.9, 23.368], [10.116, 1.434, 22.812], [9.313, 2.888, 17.638], [9.128, 3.03, 25.046], [3.15, 0.496, 18.078], [2.064, 6.269, 22.434], [4.684, 1.92, 23.493], [8.664, 4.329, 16.442], [10.007, 9.078, 14.668], [8.405, 1.558, 23.927], [9.038, 10.809, 20.65], [10.364, 9.972, 22.042], [8.53, 4.685, 24.141], [2.64, 6.848, 15.482], [1.02, 1.421, 20.467], [4.555, 2.859, 18.407], [2.687, 8.302, 23.224], [1.682, 10.233, 22.972], [2.814, 2.215, 19.494], [0.331, 4.655, 18.749], [9.734, 2.936, 15.06], [5.261, 9.124, 15.084], [4.892, 7.739, 13.958], [5.514, 2.283, 17.023], [6.425, 7.074, 16.951], [6.879, 6.069, 13.495], [6.038, 0.632, 16.869], [5.996, 10.05, 13.492], [9.45, 8.12, 21.266], [6.756, 3.535, 17.253], [5.378, 5.793, 17.648], [8.57, 1.974, 14.266], [5.309, 4.873, 14.193], [3.127, 7.34, 13.923], [7.03, 9.018, 15.494], [5.399, 3.142, 14.104], [8.589, 0.94, 12.888], [1.836, 5.909, 18.411], [4.025, 2.903, 21.07], [7.166, 3.059, 14.319], [4.772, 2.673, 12.558], [4.988, 7.969, 16.492], [5.579, 0.667, 11.106], [1.496, 3.361, 15.814], [10.664, 4.827, 16.592]]}, "run_times": ["melt and quench of 2 cells with the learned potential PET-MAD, 64 runs (169 atoms): 3,075 to 6,263 s each on 4 vCPUs (AMD EPYC, Intel Xeon).", "r²SCAN relaxation, 128 runs (169 atoms): 196 to 2,552 s each on 16 vCPUs (AMD EPYC, Intel Xeon).", "HSE06 single point, 4 runs (169 atoms): 433 to 587 s each on 16 vCPUs (AMD EPYC)."]}